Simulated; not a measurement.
{"formula": "BaGe2P2", "space_group": "P4_2mc", "property": "orbital make-up of the electronic states", "method": {"name": "r²SCAN, with Löwdin's projections of the states", "program": "our DFT code", "known_error": "In our tests on 61 crystals, our DFT code and VASP agreed within 0.05 eV on a centre and 1 point on a share nine times in ten, but another choice of orbitals often changes a share by 10 to 60% of itself, and typically moves a centre by 0.1 eV, or by 0.3 for an early metal's d and 0.7 for a metal's p."}, "notes": ["Our DFT code projects the states on free atoms' orbitals, made orthogonal by Löwdin's method, and our own script averages over energy, so counts and shares are approximate.", "A shell's centre is the mean energy of the middle 80% of its filled states, over all its element's atoms, and its marks are the means around their 10% and 90% points. Its count includes its share of the bonds, so a formally empty shell has one too.", "Energies are from the valence-band top, and states are counted down to −17 eV. A shell may have gaps between its marks, so its centre is a mean and needn't be a level. Weight in a distant band can pull a mark far out, and the centre too.", "The shares of the highest filled and the lowest empty state are means over any states that are degenerate with them. Those within 0.3 eV can differ, since a flatter band nearby can outweigh that state.", "The rest of the states lies in shells that aren't named, such as most elements' outer s, or in no orbital, as between the atoms. Most metals' empty p shells aren't projected on, so their neighbours' counts and shares take in part of that weight.", "The empty d shell of Ba is projected on for the shares, and not for the counts.", "The d shell of Ba is wide enough to take in part of the neighbours' states, so its weight in the filled states can be too high.", "These states are calculated without spin–orbit coupling, which would split Ba 5p."], "values": {"filled_shells": {"Ba 5p": {"electrons_per_atom": 6.0, "centre_eV": -13.52, "lower_mark_eV": -14.0, "upper_mark_eV": -12.7}, "Ge 4s": {"electrons_per_atom": 1.3, "centre_eV": -9.18, "lower_mark_eV": -12.4, "upper_mark_eV": -4.5}, "Ge 4p": {"electrons_per_atom": 2.6, "centre_eV": null, "lower_mark_eV": null, "upper_mark_eV": -1.3}, "P 3p": {"electrons_per_atom": 4.1, "centre_eV": -2.4, "lower_mark_eV": -6.4, "upper_mark_eV": -0.7}}, "shares_within_0.3_eV_of_the_valence_band_top_percent": {"P 3p": 90, "Ba 5d": 5, "Ge 4p": 1, "the rest": 3}, "shares_within_0.3_eV_of_the_conduction_band_bottom_percent": {"Ba 5d": 43, "Ge 4s": 18, "Ge 4p": 16, "P 3p": 14, "the rest": 8}, "shares_of_the_highest_filled_state_percent": {"P 3p": 97, "Ba 5d": 1, "the rest": 2}, "shares_of_the_lowest_empty_state_percent": {"Ba 5d": 43, "Ge 4s": 23, "Ge 4p": 13, "P 3p": 13, "the rest": 9}}, "structure": {"cell": {"a": 7.66, "c": 8.54}, "sites": [["Ba", "2a", 0, 0, 0], ["Ba", "2c", 0, 0.5, 0.0287], ["Ge", "4e", 0.1666, 0.5, 0.6174], ["Ge", "4e", 0.3321, 0.5, 0.369], ["P", "8f", 0.2349, 0.2503, 0.7588]], "relaxed_in": "r²SCAN", "starting_structure": "a measured one from the Crystallography Open Database"}, "ground_state": {"method": "r²SCAN", "program": "our DFT code", "energy_above_hull_meV_per_atom": 0, "magnetic_order": "none"}, "notes_on_the_results": {"notes": ["Part of Ge 4p lies far down, among the s bands, which pull its lower mark down to −10.4 eV, and can pull its centre too, which comes out at −4.25 eV, so neither is given as a value.", "The highest energy at which Ba 5p holds most of the states is −13.03 eV, with no empty range between that and the next filled states.", "The remaining notes are on the crystal's structure and ground state.", "At its size, the gap in r²SCAN is typically 20 to 40% too narrow, by our tests, and can be under half the real one."]}, "run_times": {"this_property": ["Our DFT code, r²SCAN single point with density of states, 2 runs (20 atoms, 4×4×4 k-mesh, 448-point k-mesh for the density of states): 55 to 73 s each on 16 vCPUs (AMD EPYC).", "Of these, the runs added for the analysis of the shells (methods run: r²SCAN) used 15 vCPU-minutes.", "Of these, the runs added for the analysis of the band edges (methods run: r²SCAN) used 19 vCPU-minutes.", "A calculation may also rest on runs that weren't added for it."]}}